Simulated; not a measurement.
{"formula": "CuAlSi", "space_group": "F-43m", "property": "plasma frequency and Fermi velocity", "method": {"name": "r²SCAN", "program": "The DFT code and BoltzTraP2 26.3.1", "known_error": "In our tests on 28 metals, its plasma frequencies missed the measured ones by 13% in the median and were mostly too high, most of all in the magnets Fe and FeSn, at 1.7 and 2.6 times the measured."}, "notes": ["BoltzTraP2 interpolated the bands from 165 irreducible k-points. The sums over the Fermi surface are at 300 K, without spin–orbit coupling. The plasma frequency is Drude's, unscreened. All electrons are taken to have one mean free path λ, which isn't calculated. Correlations that make electrons heavier are left out."], "values": {"plasma_frequency_eV": 5.87, "rms_fermi_velocity_1e5_m_per_s": 9.6, "resistivity_times_mean_free_path_1e-16_ohm_m2": 14.2}, "structure": {"cell": {"a": 5.619}, "sites": [["Cu", "4a", 0, 0, 0], ["Al", "4c", 0.25, 0.25, 0.25], ["Si", "4d", 0.75, 0.75, 0.75]], "relaxed_in": "r²SCAN", "starting_structure": "a calculated one from the Alexandria database"}, "ground_state": {"method": "r²SCAN", "program": "dft", "energy_above_hull_meV_per_atom": 64, "magnetic_order": "none"}, "notes_on_the_results": {"notes": ["On their own k-mesh, these sums have 0.21 states per eV and atom at the Fermi level."]}, "run_times": {"this_property": ["r²SCAN single point with band energies, 3 runs (3 atoms, 1,024 k-points): from 7 s (bands at 72 k-points) to 10 s (bands at 320 k-points) on 4 vCPUs (AMD EPYC), summing to 25 s.", "BoltzTraP2, band interpolation and Boltzmann transport, 2 runs (3 atoms, 4 bands): 8 s (72 irreducible k-points) and 9 s (165 irreducible k-points) on 4 vCPUs (AMD EPYC).", "Together these used 2.8 vCPU-minutes."]}}